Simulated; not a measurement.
{"formula": "K2NdP5O15", "space_group": "Cc", "property": "piezoelectric response", "method": {"name": "r²SCAN, from the Berry phases and stresses of strained cells, the Born charges and the vibrations at Γ, at 0 K", "program": "our DFT code", "known_error": "In our tests of r²SCAN on three crystals like wurtzite, d₃₃ was 2 to 20% from the measured one, and a soft crystal's coefficients, or those whose electrons' and atoms' parts largely cancel, can be much further off; none of those tests used our PAW files with 4f in the core."}, "notes": ["The coefficients are the independent ones of one domain, in Voigt's notation, with x along a and y in the plane of a and b. e is for a held strain, and d for a free crystal. Both change sign in the inverted crystal.", "The remaining notes are on the crystal's structure and ground state.", "Nd is calculated as trivalent, with its 4f electrons held in the core, so their moment and levels are left out. Its PAW file is pslibrary's, regenerated with an added f projector that was set by agreement with VASP.", "The gap in r²SCAN is usually too narrow, but the 4f levels that are left out, above all Pr's and Tb's, can really lie inside a wide gap, and make the real one narrower still."], "structure": {"cell": {"a": 8.426, "b": 11.569, "c": 13.31, "beta": 90.7}, "sites": [["K", "4a", 0, 0.1167, 0], ["K", "4a", 0.1748, 0.1946, 0.3039], ["Nd", "4a", 0.1808, 0.4062, 0.8073], ["P", "4a", 0.0149, 0.1056, 0.7319], ["P", "4a", 0.1051, 0.391, 0.5283], ["P", "4a", 0.3604, 0.1269, 0.7154], ["P", "4a", 0.3673, 0.0764, 0.4989], ["P", "4a", 0.3738, 0.3035, 0.0487], ["O", "4a", 0.0168, 0.2276, 0.7676], ["O", "4a", 0.0333, 0.2645, 0.5205], ["O", "4a", 0.1801, 0.4154, 0.4295], ["O", "4a", 0.1942, 0.0584, 0.7239], ["O", "4a", 0.2052, 0.401, 0.6212], ["O", "4a", 0.2042, 0.0495, 0.465], ["O", "4a", 0.2585, 0.2329, 0.1048], ["O", "4a", 0.3239, 0.3648, 0.9557], ["O", "4a", 0.3567, 0.2398, 0.769], ["O", "4a", 0.3679, 0.1571, 0.5982], ["O", "4a", 0.4283, 0.484, 0.2902], ["O", "4a", 0.4467, 0.0372, 0.0424], ["O", "4a", 0.4516, 0.4031, 0.1192], ["O", "4a", 0.474, 0.1368, 0.4271], ["O", "4a", 0.4855, 0.0427, 0.745]], "relaxed_in": "r²SCAN", "starting_structure": "a calculated one from the Materials Project"}, "values": {"largest_longitudinal_e_C_per_m2": 0.23, "largest_longitudinal_d_pC_per_N": 5.0, "largest_shear_d_pC_per_N": 7.5, "size_of_hydrostatic_d_pC_per_N": 1.0, "largest_longitudinal_g_mV_m_per_N": 82.8, "largest_thickness_coupling_k2_percent": 1.0, "largest_shear_thickness_coupling_k2_percent": 1.8, "largest_clamped_film_e31f_C_per_m2": 0.23, "largest_harvesting_figure_GPa": 0.91, "e_C_per_m2": {"e11": -0.22, "e12": 0.05, "e13": 0.13, "e15": -0.01, "e24": 0.04, "e26": 0.11, "e31": -0.04, "e32": 0.11, "e33": 0.06, "e35": 0.04}, "d_pC_per_N": {"d11": -4.9, "d12": 2.4, "d13": 2.4, "d15": -0.8, "d24": 1.6, "d26": 3.3, "d31": -1.6, "d32": 2.1, "d33": 0.5, "d35": 1.0}, "elastic_constants_GPa": {"C11": 84.4, "C12": 39.8, "C13": 37.5, "C22": 74.5, "C23": 28.8, "C33": 103, "C44": 25.6, "C55": 32.7, "C66": 31.9, "C15": -1.9, "C25": -0.9, "C35": 5.2, "C46": -0.3}}, "ground_state": {"method": "r²SCAN", "program": "our DFT code", "energy_above_hull_meV_per_atom": 5, "magnetic_order_without_4f_moments": "none"}, "notes_on_the_results": {"notes": ["The longitudinal e is largest in size along (x, y, z) = (1.00, 0.00, 0.05), at −0.23 C/m². Of that, −0.03 comes from the electrons with the atoms held, and −0.20 from the atoms' shifts, to which the vibration at 93 cm⁻¹ (53% K and 40% O, by kinetic energy) gives −0.13.", "A plate's most nearly longitudinal thickness vibration has a coupling k² of up to 1.0%, with the plate's normal along (x, y, z) = (1.00, 0.00, 0.06). Along it, the static permittivity with the cell held is 6.7, and the stiffness against stretching is 84 GPa. A shear thickness vibration's k² is up to 1.8%, with the normal along (x, y, z) = (0.80, 0.45, 0.40). Its motion is along (x, y, z) = (−0.59, 0.76, 0.25), with an e of 0.16 C/m² in size and a stiffness at zero field of 22.4 GPa. The static permittivity along that normal is 7.0.", "In a film that its substrate holds in the plane, the transverse coefficient e₃₁,f, which is the charge on its faces for a stretch in the plane, is up to 0.23 C/m² in size, with the film's normal along (x, y, z) = (1.00, 0.00, 0.04). With that normal, e₃₁,f is +0.23 C/m² for a stretch along (x, y, z) = (−0.04, 0.00, 1.00), against +0.17 for one across that. Of the +0.23, +0.01 comes from the electrons with the atoms held, and +0.22 from the atoms' shifts, to which the vibration at 93 cm⁻¹ (53% K and 40% O, by kinetic energy) gives +0.15. The harvesting figure e₃₁,f²/ε is up to 0.91 GPa, with the normal along (x, y, z) = (1.00, 0.00, 0.04), where the film's relative permittivity is 6.7.", "In size, the largest longitudinal d is 5.0 pC/N, along (x, y, z) = (0.99, 0.00, 0.11). The largest voltage coefficient g of a plate with electrodes on its faces, which is d over the free crystal's permittivity, both along its normal, is 82.8 mV m/N, along (x, y, z) = (0.99, 0.00, 0.11). The largest shear coefficient of any cut is 7.5 pC/N in size, with the field along (x, y, z) = (0.78, 0.44, 0.44), and the shear in a plane that contains the field. The hydrostatic coefficient, which is the polarisation that an equal pressure on all sides gives, is 1.0 pC/N in size."]}, "run_times": {"this_property": ["Our DFT code, r²SCAN DFPT Γ-point phonons, permittivity and Born charges with their ground state (46 atoms, 18 k-points): 8.4 min on one H100 GPU.", "Our DFT code, r²SCAN single point with Berry-phase polarisation, 9 runs (46 atoms, 32 k-points): 23 to 67 s each on 16 vCPUs (Intel Xeon), summing to 6.1 min.", "Together these used 97 vCPU-minutes and 8.4 min of an H100."]}}